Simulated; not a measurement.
{"title": "On β-Si₃N₄(0001) with 6.0 F and 6.0 NH per nm², one Si atom takes 1 Br in exchange for the surface's halide", "sort": "ligand exchange", "process": "A model of a step in thermal atomic layer etching. Materials and reagents are varied systematically, so this pair needn't be a known or workable etch.", "surface": "β-Si₃N₄(0001) with 6.0 F and 6.0 NH per nm². The reacting atom is one of the top Si atoms, chosen for its bonds to F. It starts with 3 N and 1 F as neighbours, of which 1 F is terminal.", "notation": "Each energy is that of its equation's right side less the left, so it's negative where energy is released. What isn't in square brackets is a gas.", "series": [{"series": "On fluorides and fluorinated surfaces, a metal atom takes 1 Br in exchange for the surface's halide", "what_changes": "the surface", "here": "β-Si₃N₄(0001) with 6.0 F and 6.0 NH per nm²"}, {"series": "On β-Si₃N₄(0001) with 6.0 F and 6.0 NH per nm², one Si atom takes 1 of an anionic ligand in exchange for the surface's halide", "what_changes": "the ligand", "here": "Br"}], "method": {"slab": "The slab was cut from the bulk crystal, with five atomic planes. Its lowest layers are held at the bulk's places, and their cut bonds are capped with H. Its top was annealed with the learned potential PET-MAD-S 1.6, and r²SCAN+rVV10 then chose among several forms. For this record DFT relaxed all but the 60 held atoms of the slab's 141 (Si₄₅N₆₀H₂₇F₉), in a periodic cell of 13.16 by 13.16 Å at 120° (1.50 nm²) that is 27.5 Å high.", "dft": "Plane-wave PAW DFT in our DFT code, with a cutoff of 570 eV (around which the plane waves fade out), the Γ point alone, Gaussian smearing of 0.02 eV and a dipole correction. Each gas is one molecule in a box, at the same cutoff. Structures were converged on r²SCAN+rVV10's own forces, to 0.03 eV/Å unless a doubt says otherwise, by our optimiser, in which a learned potential only chooses the next point. Each energy is then a single point with a search for lower electronic states, magnetic ones included. The values in HSE06-D3(BJ), rev-vdW-DF2, RPBE and ωB97M-V are such single points on r²SCAN+rVV10's structures, and not those methods' own minima or saddles. RPBE has no dispersion term, so can put a state that dispersion binds, as it does a large adsorbed molecule, far too high.", "search": "Each changed surface was searched with the potential PET-MAD-S 1.6, learned from r²SCAN without spin, with D3(BJ) added, in 144 relaxations from random starts, short hot dynamics, ligands placed anew and hops of anions. Only forms in which every ligand is whole and bonded to the reacting atom, and no other metal atom has moved by over 1.6 Å, were counted. Molecules' shapes and spins were searched with the learned potential OrbMol-v2. DFT relaxed the lowest one or few of each, and its own lowest is given. A lower form may exist."}, "known_errors": ["This sort missed our check against the temperatures at which chlorosilanes and TiCl₄ begin to etch fluoride powders, which tests only an order. Over 17 cases, the energy of an atom's whole removal from one flat face in r²SCAN+rVV10 put 28 of 38 like pairs (74%) in the measured order, where the mark was 75% and chance gives 50%. Those cases rest on seven slabs, and no other ligand or sort of surface was tested.", "A search with twice the effort and another seed led DFT to a form of one of the changed surfaces over 0.1 eV lower in 11 of 46 repeated cases (by up to 1.33 eV). Those repeats were made without any deeper search. On halides, slabs with 1.5 to 2.1 times the atoms changed 12 cases' energies by 0.076 eV on average (2.1% of their mean size), and by at most 0.22. VASP, on the same structures and where it found the same total moments, changed 26 cases' energies by 0.035 eV on average (1.3% of their mean size), and by at most 0.18. A finer k-mesh changed 24 cases' energies by 0.007 eV on average (0.2% of their mean size), and by at most 0.08.", "With two or more ligands on the atom, one search alone can miss a far lower form. ", "Molecules and crystals passed our check of the changes between like cases, against measured or tabulated enthalpies, which include the vibrations that these energies lack. r²SCAN+rVV10's mean errors, with their shares of the enthalpies' mean size, were 0.17 eV (5%) for 19 sublimations of halides, 0.10 eV (9%) for 13 gaseous dimers and adducts, 0.31 eV (33%) for 9 gas reactions that each exchange two to four F for Cl (half of it from InF₃ alone) and 0.33 eV (35%) for 4 reactions that form gaseous acetylacetonates. In the first two groups its values mostly lie above the enthalpies. On r²SCAN+rVV10's structures the four shares were 4, 8, 50 and 52% in HSE06-D3(BJ); 11, 10, 39 and 46% in rev-vdW-DF2; 43, 42, 41 and 53% in RPBE; 4, 5, 35 and 24% in ωB97M-V.", "Energies are electronic ones, extrapolated to no smearing, with no zero-point, thermal or entropy terms and no spin–orbit coupling. They hold for this slab and coverage, and the slab's size wasn't varied for this case.", "These are differences between minima. No barrier was calculated, nor any decomposition of the ligands, and each gas is the one written molecule, though some would condense or form larger ones."], "values": [{"quantity": "energy to take up the last ligand from its acid", "definition": "[the starting surface] + HBr → [the surface with 1 Br on its Si atom and 1 F fewer] + HF", "eV": {"r²SCAN+rVV10": 0.73, "HSE06-D3(BJ)": 0.5, "rev-vdW-DF2": 0.66, "RPBE": 0.79, "ωB97M-V": 0.68}, "agreement": "The 4 methods with dispersion agree on the sign, and span 0.23 eV, or 32% of r²SCAN+rVV10's value. RPBE, without dispersion, has the same sign as r²SCAN+rVV10."}, {"quantity": "energy to take up the last ligand from another reagent", "definition": "[the starting surface] + SiBr₄ → [the surface with 1 Br on its Si atom and 1 F fewer] + SiFBr₃", "eV": {"r²SCAN+rVV10": 0.19, "HSE06-D3(BJ)": 0.1, "rev-vdW-DF2": 0.18, "RPBE": 0.34, "ωB97M-V": 0.14}, "agreement": "The 4 methods with dispersion agree on the sign, and span 0.09 eV, or 47% of r²SCAN+rVV10's value. RPBE, without dispersion, has the same sign as r²SCAN+rVV10."}], "states": {"about": "All of these are r²SCAN+rVV10's, unless a key names another method. An atom's number is its place in the cell, and a bonded neighbour is any atom within about 1.3 times the sum of the covalent radii. A slab's gap and edges are those of the whole thin slab at its k-points, surface states and underside included, so they aren't the material's own. The dipole is the whole cell's, and is positive where its positive end is on top. Numbers differ from state to state. Positions are those of the reacting atom, its ligands and their bonded neighbours, or of the atoms around a vacancy, with the vacuum along +z.", "each": [{"state": "the starting surface", "formula": "Si₄₅N₆₀H₂₇F₉", "bonded_neighbours_Å": {"Si85": "F133 1.59, N99 1.69, N94 1.71, N79 1.72"}, "bonds_that_tie_it_to_the_surface_Å": {"Si85": [1.69, 1.71, 1.72]}, "bader_charges_e": {"Si85": 3.27}, "gap_eV": {"r²SCAN+rVV10": 4.66, "HSE06-D3(BJ)": 5.05}, "band_edges_from_the_vacuum_eV": {"r²SCAN+rVV10": {"highest_filled": -6.26, "lowest_empty": -1.6}, "HSE06-D3(BJ)": {"highest_filled": -6.92, "lowest_empty": -1.87}}, "dipole_e_Å": -0.94, "positions_Å": "N79 2.00 1.40 11.54; Si85 1.55 2.22 12.98; N94 2.19 3.80 13.13; N99 -0.14 2.35 12.94; F133 2.05 1.40 14.25"}, {"state": "the surface with 1 Br on its Si atom and 1 F fewer", "formula": "Si₄₅N₆₀H₂₇BrF₈", "bonded_neighbours_Å": {"Si85": "N99 1.69, N94 1.72, N79 1.73, Br141 2.25"}, "bonds_that_tie_it_to_the_surface_Å": {"Si85": [1.69, 1.72, 1.73]}, "ligands'_bonds_to_metal_atoms_Å": ["Br: Br141–Si85 2.25"], "rise_from_its_starting_place_Å": 0.03, "bader_charges_e": {"Si85": 3.13, "Br141": -0.73}, "gap_eV": {"r²SCAN+rVV10": 4.66, "HSE06-D3(BJ)": 5.05}, "band_edges_from_the_vacuum_eV": {"r²SCAN+rVV10": {"highest_filled": -6.31, "lowest_empty": -1.65}, "HSE06-D3(BJ)": {"highest_filled": -6.96, "lowest_empty": -1.91}}, "dipole_e_Å": -0.97, "positions_Å": "N79 1.99 1.39 11.57; Si85 1.53 2.23 13.01; N94 2.19 3.81 13.10; N99 -0.16 2.37 12.94; Br141 2.06 1.32 14.99"}, {"state": "HBr", "formula": "HBr", "bonded_neighbours_Å": {"H1": "Br2 1.42"}, "bader_charges_e": {"H1": 0.13, "Br2": -0.13}}, {"state": "HF", "formula": "HF", "bonded_neighbours_Å": {"H1": "F2 0.92"}, "bader_charges_e": {"H1": 0.72, "F2": -0.72}}, {"state": "SiBr₄", "formula": "SiBr₄", "bonded_neighbours_Å": {"Si1": "Br4 2.19, Br3 2.19, Br5 2.19, Br2 2.19"}, "bader_charges_e": {"Si1": 2.72, "Br5": -0.68}}, {"state": "SiFBr₃", "formula": "SiBr₃F", "bonded_neighbours_Å": {"Si1": "F2 1.58, Br3 2.18, Br4 2.18, Br5 2.18"}, "bader_charges_e": {"Si1": 2.94, "F2": -0.86, "Br5": -0.69}}]}, "notes_on_the_results": {"doubts": ["The crystal's own narrow channels run straight through the slab, to its held back. Its lowest empty level lies at its back."]}, "run_times": ["r²SCAN+rVV10 relaxation in our DFT code, with the learned potential PET-MAD choosing the steps, 2 runs (141 atoms): 52 to 78 s each on 16 vCPUs (AMD EPYC).", "r²SCAN+rVV10 single point in our DFT code, with a search for lower electronic states, 2 runs (141 atoms): 74 to 97 s each on 16 vCPUs (AMD EPYC, Intel Xeon 6975P-C).", "search for low forms with the learned potential PET-MAD and D3(BJ) (141 atoms): 2,377 s on 32 vCPUs (Intel Xeon).", "rev-vdW-DF2 single point in our DFT code, with a search for lower electronic states, 2 runs (141 atoms): 42 to 134 s each on 16 vCPUs (AMD EPYC, Intel Xeon).", "RPBE single point in our DFT code, with a search for lower electronic states, 2 runs (141 atoms): 34 to 35 s each on 16 vCPUs (AMD EPYC).", "HSE06-D3(BJ) single point in our DFT code, with a search for lower electronic states (141 atoms): 18 s on one H200.", "ωB97M-V single point in our DFT code, with a search for lower electronic states (141 atoms): 32 s on one H200.", "search for low forms with the learned potential PET-MAD and D3(BJ) (141 atoms): 1,085 s on 16 vCPUs (Intel Xeon).", "HSE06-D3(BJ) single point in our DFT code, with a search for lower electronic states (141 atoms): 330 s on 16 vCPUs (Intel Xeon 6975P-C).", "ωB97M-V single point in our DFT code, with a search for lower electronic states (141 atoms): 1,093 s on 16 vCPUs (AMD EPYC 9755).", "search for a molecule's low forms with the learned potential OrbMol-v2, 4 runs (2 to 5 atoms): 9 to 16 s each on 8 vCPUs (AMD EPYC, Intel Xeon).", "r²SCAN+rVV10 relaxation of a molecule in our DFT code, with the learned potential OrbMol-v2 choosing the steps, 4 runs (2 to 5 atoms): 12 to 17 s each on 16 vCPUs (AMD EPYC).", "r²SCAN+rVV10 single point of a molecule in our DFT code, with a search for lower electronic states, 4 runs (2 to 5 atoms): 32 to 37 s each on 8 vCPUs (AMD EPYC).", "rev-vdW-DF2 single point of a molecule in our DFT code, with a search for lower electronic states, 4 runs (2 to 5 atoms): 18 to 25 s each on 8 vCPUs (AMD EPYC).", "RPBE single point of a molecule in our DFT code, with a search for lower electronic states, 4 runs (2 to 5 atoms): 9 to 13 s each on 8 vCPUs (AMD EPYC).", "HSE06-D3(BJ) single point of a molecule in our DFT code, with a search for lower electronic states, 2 runs (2 atoms): 19 to 21 s each on 8 vCPUs (AMD EPYC).", "ωB97M-V single point of a molecule in our DFT code, with a search for lower electronic states, 2 runs (2 atoms): 59 to 66 s each on 8 vCPUs (AMD EPYC).", "HSE06-D3(BJ) single point of a molecule in our DFT code, with a search for lower electronic states, 2 runs (5 atoms): 11 s each on one H200.", "ωB97M-V single point of a molecule in our DFT code, with a search for lower electronic states (5 atoms): 17 s on one H100.", "ωB97M-V single point of a molecule in our DFT code, with a search for lower electronic states (5 atoms): 17 s on one H200."]}